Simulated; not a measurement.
{"material": "amorphous Si₆₃H₁₉N₁₈ at 2.310 g/cm³", "nominal_atomic_percent": {"H": 19.0, "N": 18.0, "Si": 63.0}, "how_its_cells_were_made": "Learned potentials (NEPs) cooled 6 melts of about 114 atoms (starting temperature 3000 to 3400 K) at 6.6 to 27 K/ps, at the stated density. Of several coolings of each, the amorphous one of lowest energy was annealed by the learned potential PET-MAD. The amorphous ones were 6 from NEP89. VASP, in r²SCAN+rVV10 without spin, then relaxed each glass's atoms at 0 K. Springs hindered gas molecules from forming while it was hot. The density is an input. So fast a quench leaves far more dangling bonds than a real film has, and the composition may really crystallise or unmix.", "cell": "Number 2 of 6. One cell's values scatter about the glass's.", "atoms_in_the_cell": {"H": 21, "N": 21, "Si": 71}, "structure": {"method": "A learned potential's quench, last relaxed in r²SCAN+rVV10 by our DFT code.", "cubic_cell_side_angstrom": 11.841, "positions_angstrom": {"H": [[5.48, 2.92, 6.06], [3.34, 5.59, 3.08], [9.42, 9.17, 4.4], [1.89, 4.18, 2.47], [3.94, 7.44, 1.37], [10.19, 7.15, 7.08], [11.04, 5.32, 4.31], [4.59, 4.52, 4.06], [3.42, 5.35, 8.73], [11.25, 3.22, 6.98], [8.83, 3.13, 1.71], [1.98, 8.48, 1.61], [0.25, 6.05, 6.16], [11.8, 3.02, 4.29], [5.58, 7.48, 3.9], [4.2, 5.11, 6.19], [7.29, 8.53, 3.67], [1.71, 6.39, 0.53], [2.01, 4.46, 6.34], [9.57, 2.86, 8.66], [0.97, 5.74, 2.9]], "N": [[8.84, 3.91, 4.32], [2.53, 6.98, 6.97], [10.35, 5.93, 9.34], [7.81, 6.91, 8.08], [5.44, 7.33, 6.8], [9.84, 1.41, 3.51], [6.72, 4.19, 2.72], [3.74, 8.0, 8.85], [1.4, 6.37, 9.74], [7.2, 1.58, 3.95], [5.84, 4.85, 8.2], [9.46, 5.6, 2.29], [9.04, 1.96, 6.23], [7.65, 9.09, 6.17], [6.18, 9.29, 8.65], [8.87, 6.67, 4.82], [9.09, 4.77, 6.95], [6.62, 5.2, 5.42], [5.74, 6.78, 3.19], [6.05, 6.95, 10.23], [4.68, 9.26, 11.07]], "Si": [[1.71, 5.87, 5.93], [2.41, 11.34, 0.68], [3.76, 11.66, 2.55], [8.21, 9.61, 11.48], [5.5, 5.58, 6.67], [0.69, 11.7, 3.93], [5.99, 1.64, 0.7], [7.49, 10.81, 5.77], [7.25, 11.64, 3.57], [9.53, 6.39, 0.75], [9.38, 0.26, 6.59], [2.36, 2.81, 2.22], [9.73, 0.02, 8.84], [6.89, 5.87, 9.15], [4.98, 3.6, 9.15], [11.36, 8.8, 8.19], [5.17, 8.33, 9.73], [0.06, 0.39, 9.57], [3.69, 10.24, 6.19], [11.49, 1.91, 3.35], [5.96, 9.38, 0.47], [10.08, 4.97, 10.79], [8.48, 4.22, 2.65], [8.89, 0.01, 0.21], [8.28, 8.3, 4.74], [7.78, 4.47, 10.83], [9.7, 9.66, 9.61], [9.78, 3.2, 7.22], [4.09, 0.21, 9.45], [10.2, 6.37, 3.71], [2.15, 6.22, 3.65], [2.69, 10.36, 4.08], [5.42, 7.34, 1.58], [11.56, 11.48, 5.99], [1.36, 2.29, 9.52], [5.83, 11.34, 1.7], [3.39, 2.07, 8.15], [6.18, 2.5, 2.84], [9.28, 0.0, 2.59], [6.84, 8.23, 7.42], [11.04, 10.31, 2.72], [1.61, 10.64, 7.14], [7.83, 0.55, 9.99], [6.15, 11.08, 8.88], [4.08, 4.59, 11.1], [6.66, 2.47, 10.43], [1.17, 10.16, 9.35], [0.05, 9.19, 6.01], [5.88, 5.19, 3.84], [5.53, 11.68, 6.67], [9.53, 8.57, 1.22], [3.89, 8.08, 7.09], [3.25, 10.23, 10.68], [0.29, 2.21, 1.15], [11.14, 8.73, 11.27], [2.7, 6.62, 8.66], [1.89, 8.41, 3.1], [5.96, 5.9, 11.66], [9.4, 6.22, 7.89], [2.81, 1.29, 11.1], [8.71, 2.21, 4.56], [8.33, 5.13, 5.44], [3.94, 2.74, 0.58], [0.33, 10.35, 0.74], [4.44, 1.84, 6.01], [11.18, 0.42, 11.77], [0.28, 3.73, 11.18], [11.52, 8.36, 3.83], [1.85, 5.47, 11.2], [11.67, 7.09, 9.62], [3.96, 1.92, 3.65]]}}, "density": {"method": "It's an input.", "g_per_cm3": 2.31}, "pressure": {"method": "The static pressure at that density, in r²SCAN+rVV10 by our DFT code.", "known_error": "It was within 1.5 GPa of VASP's in 19 films. It depends on the quench, and isn't a prediction of a deposited film's stress.", "gpa": 1.8}, "thermal_conductivity": {"method": "Calculated by the harmonic theory of Allen and Feldman, in r²SCAN+rVV10 without spin, by our plane-wave PAW DFT code. That relaxed the cell's atoms again at its volume, to 0.003 eV/Å, and found its force constants by perturbation theory, at 500 eV and the k-point (¼, ¼, ¼). They were interpolated to 4×4×4 wavevectors, with the long-ranged forces of the Born charges. A mode's diffusivity sums its couplings to the others by the heat flux, and we gave that sum's delta function a Gaussian's standard deviation of 1.3 meV, which is four spacings of the lower half of the modes. The modes have Bose–Einstein statistics, and the structure is frozen at every temperature. Anharmonicity, the long free paths of sound waves, any electrons' heat and a film's interfaces are left out.", "known_error": "It failed its check, and can read far too low. For 17 films of silicon nitride, silicon and carbon at room temperature, it gave a median 0.7 of the measured value, and 0.4 to 1.0 for eight in ten. It told them apart no better than one constant does. Hydrogenated silicon came out at a third of the measured value, and a bulk diamond-like carbon at under a tenth. Three carbon films read 0.8 to 1.5 at room temperature, and 0.4 to 0.9 at 100 K.", "cautions": ["Some of these results are doubtful; see the notes after them."], "at_300_k_w_per_m_k": 0.668, "along_x_y_and_z_at_300_k_w_per_m_k": [0.63, 0.643, 0.73], "by_temperature_w_per_m_k": {"100 K": 0.365, "150 K": 0.497, "200 K": 0.579, "250 K": 0.632, "300 K": 0.668, "400 K": 0.71, "500 K": 0.733, "600 K": 0.747}, "notes_on_the_results": {"cautions": ["In this cell, halving or doubling the Gaussian changes the value at 100 K by 11%."]}}, "dielectric_response": {"method": "Perturbation theory in r²SCAN+rVV10 by our DFT code, on a shifted 2×2×2 mesh, with the ions' part from the harmonic modes at Γ. One soft mode can dominate that part in a cell.", "known_error": "These weren't checked against measurements, and defect levels in a quenched cell's gap can inflate them. In 16 cells the electronic constant was a median 7% above that of a method in VASP, and the static one 11%.", "electronic_dielectric_constant": 11.0, "static_dielectric_constant": 13.3, "mean_born_charges_e": {"H": -0.53, "N": -3.04, "Si": 1.06}}, "run_times": ["r²SCAN+rVV10 relaxation, perturbation theory with a field and Allen–Feldman sums in our DFT code (113 atoms): 978 s on 16 vCPUs (AMD EPYC)."]}